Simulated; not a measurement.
{"formula": "Sr4Bi2O9", "space_group": "P2_1/c", "property": "point defect", "of": {"defect": "Pm on Sr's site", "site": ["Sr", "4e", 0.1592, 0.001, 0.6673]}, "method": {"name": "r²SCAN supercell at one k-point, searched from several starting structures in PBEsol, relaxed in VASP, given its energies by single points in our DFT code, corrected for its size, and set against HSE06's band edges, with the 4f electrons of Pm held in the core, as many as Pm³⁺ has", "program": "VASP 6.6.1 for the supercells' structures, with our DFT code for their energies, our DFT code for the band edges and the permittivity, and pydefect 0.10.1 for the correction", "known_error": "This sort of defect wasn't checked systematically, but donors' levels deeper than 0.1 eV were 0.4 eV from measured ones on average, and anion vacancies' 0.6 eV; any level at which the 4f shell of Pm gains or loses an electron is missing, and so is any charge that needs one; formation energies were 0.5 eV off for Schottky and Frenkel pairs, nearly all in halides, and a like calculation of neutral oxygen vacancies was 0.8 eV off. All those tests but the oxygen vacancies' had VASP's energies for the supercells, and not our DFT code's. The cells weren't relaxed again in our DFT code, which would usually change the energies only slightly."}, "notes": ["Only the nearest neighbours are listed, so longer bonds may be left out.", "The remaining notes are on the crystal's structure and ground state.", "The gap in r²SCAN is typically 20 to 30% too narrow, by our tests."], "caution": "Some of these results are doubtful; see the notes after them.", "structure": {"cell": {"a": 8.45, "b": 6.124, "c": 19.716, "beta": 114.96}, "sites": [["Sr", "4e", 0.0718, 0.0525, 0.8293], ["Sr", "4e", 0.1592, 0.001, 0.6673], ["Sr", "4e", 0.2499, 0.5528, 0.0097], ["Sr", "4e", 0.4177, 0.0477, 0.1667], ["Bi", "2a", 0, 0, 0], ["Bi", "2b", 0.5, 0, 0], ["Bi", "4e", 0.3303, 0.5069, 0.8376], ["O", "4e", 0.0912, 0.2107, 0.5548], ["O", "4e", 0.143, 0.6637, 0.5986], ["O", "4e", 0.1518, 0.0513, 0.3792], ["O", "4e", 0.194, 0.1896, 0.2462], ["O", "4e", 0.2166, 0.7133, 0.2788], ["O", "4e", 0.2256, 0.5388, 0.4666], ["O", "4e", 0.4623, 0.0336, 0.6907], ["O", "4e", 0.4697, 0.2046, 0.9065], ["O", "4e", 0.4967, 0.7176, 0.9353]], "relaxed_in": "r²SCAN", "starting_structure": "a guess, made by putting other elements into another crystal's structure, and relaxing or resizing it with learned potentials"}, "values": {"host_band_gap_eV": 2.36, "stable_charges": [1, 0], "further_charges_may_be_stable": true, "transition_levels": [{"charges": "+1/0", "above_valence_band_eV": null, "below_conduction_band_eV": null}], "formation_energy_with_fermi_level_at_valence_band_top_eV": {"+1": -1.91, "0": null}, "formation_energy_with_fermi_level_in_mid_gap_eV": -0.73, "growth_for_these_energies": {"chemical_potentials_from_elements_at_0_K_eV": {"Pm": -8.08, "Sr": -5.09}, "in_equilibrium_with": ["solid Sr₆Bi₂O₁₁ (structure by analogy)", "solid Sr₂Bi₂O₅ from the Materials Project", "solid Sr₂PmBiO₆ (structure by analogy)"]}}, "ground_state": {"method": "r²SCAN", "program": "our DFT code", "energy_above_hull_meV_per_atom": 0, "magnetic_order": "none"}, "notes_on_the_results": {"notes": ["Charges from +1 to −1 were calculated, in a supercell of 120 atoms whose images lie 10.4 Å apart. There, at one mean-value k-point, away from Γ, VASP relaxed twelve defect structures with PBEsol, and then, with r²SCAN, the best at each charge that the defect held. A relaxation stops, often at its first step in the second functional, once it is predicted to gain under 4 meV more in the first or 8 meV in the second, and that gain is counted. One that runs out of steps may have up to 50 meV left. The size correction (after Kumagai and Oba) uses a static permittivity of 16 to 25 by axis. Of three sites it is on the one that is lowest at a charge of +1, by 0.37 and 0.65 eV in PBEsol. Its other charges were started only there, and on another site its levels may differ. Of the four sites that Sr has, only three were calculated.", "Aligned by the mean electrostatic potential, HSE06's valence-band top lies 0.78 eV below r²SCAN's, and its conduction-band bottom 0.15 eV above r²SCAN's, whose gap is 1.43 eV with the supercell's settings. These values leave out spin–orbit coupling, which widens the ground state's gap by 0.03 eV. Unless it is said below, a deep level stays put while those edges move, so its depth changes by that edge's shift.", "The formation energies and levels are from single points in our DFT code with r²SCAN, at the same k-point, on the structures that VASP relaxed: the perfect cell's and the defect's at a charge of +1. The elements' energies are our DFT code's too, as the chemical potentials are. The structures, the spins, the orbitals that decide which states count, the trapped electron's binding and the band masses are VASP's. So are r²SCAN's own gap and band edges above. Our DFT code holds the 4f electrons of Pm in the core too, with an f projector that was set by agreement with VASP.", "The level (+1/0) isn't settled: at a charge of 0, the search for a trapped electron found only one that has at most a quarter of its orbital on any one atom, and whose depth this method can't give. Such a carrier can still be a small polaron that one atom shares with its neighbours. By r²SCAN or r²SCAN+rVV10, with the self-interaction taken out, most that we examined had over two thirds of their orbital on seven atoms. It isn't known whether the defect can turn negative.", "At a charge of +1, it has 6 O at 2.29 to 2.34 Å, where Sr had 6 O at 2.39 to 2.44 Å.", "By these energies the crystal can't form from O₂ at 1000 K and 1 bar (−1.10 eV for O), so the growth that needs the least of that gas is taken, whether or not it is the best.", "The 4f electrons of Pm are held in the core, so any band edge, level or trapping that they would bring is left out. At a charge of −1 the extra electrons spread widely from each of the search's usual starting structures that settled in PBEsol, whose conduction band lies too low. So four distorted starting structures were relaxed again at a k-point where that band lies 0.20 eV higher. None gave a settled structure with those electrons localised in the gap. A DX centre isn't ruled out.", "These further numbers aren't settled. At a charge of 0 the search for a trapped electron found one that is bound by 0.55 eV, but only 16% of it lies on its leading atom. The distortion that traps the electron costs 0.58 eV, so that its light would peak at 1.24 eV.", "These numbers aren't settled, and are only for information. With the Fermi level at the valence-band top, the formation energy came out at 0.42 eV or less at a charge of 0. A bound isn't a run's energy, but that of the next charge with a weakly bound carrier added.", "With the Fermi level less than 1.91 eV above the valence-band top its energy is below zero, so it would form until it had pushed the Fermi level back."]}, "run_times": {"this_property": ["Our DFT code, r²SCAN single point (60 atoms, 12 k-points): 12 s on 16 vCPUs (Intel Xeon).", "Our DFT code, HSE06 single point with band energies (60 atoms, 8 k-points, bands at 3 k-points): 4.8 min on 32 vCPUs (Intel Xeon).", "Our DFT code, r²SCAN single point with band energies (60 atoms, 30 k-points, bands at 4 k-points): 33 s on 16 vCPUs (Intel Xeon).", "Our DFT code, r²SCAN DFPT Γ-point phonons, permittivity and Born charges with their ground state (60 atoms, 24 k-points, further k-points of its own for the field's response): 22 min on 16 vCPUs (Intel Xeon).", "pydefect, finite-size charge corrections, 16 runs: 2 to 6 s each on 4 vCPUs, summing to 45 s.", "Our DFT code, r²SCAN single point (120 atoms, 1 k-point, charged cell): 28 s on 16 vCPUs (Intel Xeon).", "Our DFT code, r²SCAN single point (120 atoms, 1 k-point): 29 s on 4 vCPUs (Intel Xeon).", "Its runs, timed or not, include those on the perfect crystal, and any on an element, but not those behind its hull of competing phases."]}}